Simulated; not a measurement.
{"formula": "TlPuGeS3", "space_group": "P2_1/m", "property": "refractive index and optical absorption", "method": {"name": "r²SCAN+rVV10 by independent particles, moved to HSE06's gap, without excitons, local fields, phonons or spin–orbit coupling", "program": "dft", "known_error": "In our test on PbTe, whose gap spin–orbit coupling nearly closes, this method falsely made it a solar cell of 28% efficiency."}, "notes": ["Spin–orbit coupling, which is left out, splits a partly filled f shell, and may change the gap and this spectrum markedly.", "The onsets share the error of HSE06's gap. We have no test on such magnets, and in our tests on four magnetic dioxides of actinides HSE06 missed the measured gap by 0.3 eV on average.", "The remaining notes are on the crystal's structure and ground state.", "A partly filled 5f shell has several states in r²SCAN, and a calculation can end in one that is up to 0.1 eV per atom above the lowest, with another gap and another ranking of the magnetic orders.", "r²SCAN puts the filled 5f levels of plutonium too high and the empty ones too low, so the real gap may be much wider than r²SCAN's.", "The ground state's band edges weren't searched for again with spin–orbit coupling, so its gap with that may be too wide. The ground state's two gaps alone don't show whether spin–orbit coupling has inverted the bands.", "With spin–orbit coupling a gap in r²SCAN+rVV10 is usually too narrow, unless the bands are inverted, so it needn't be nearer the real one than the gap without.", "r²SCAN+rVV10 can choose the wrong magnetic order, or give one to a crystal that really has none."], "caution": "Some of these results are doubtful; see the notes after them.", "structure": {"cell": {"a": 9.002, "b": 3.886, "c": 9.129, "beta": 100.89}, "sites": [["Tl", "2e", 0.1786, 0.25, 0.1681], ["Pu", "2e", 0.1784, 0.25, 0.6319], ["Ge", "2e", 0.5353, 0.25, 0.1239], ["S", "2e", 0.4892, 0.25, 0.7114], ["S", "2e", 0.7986, 0.25, 0.1435], ["S", "2e", 0.864, 0.25, 0.5868]], "relaxed_in": "r²SCAN+rVV10", "starting_structure": "a calculated one from the Alexandria database"}, "values": {"refractive_index_at_long_wavelengths": 2.78, "electronic_permittivity": 7.75, "refractive_index_at_589_nm": 3.17, "refractive_index_at_589_nm_by_polarisation": {"at 32° from a": 2.93, "at 43° from c": 3.17, "nearly perpendicular to the ac plane": 3.39}, "birefringence_at_long_wavelengths": 0.301, "birefringence_at_589_nm": 0.456, "abbe_number": null, "onset_of_direct_absorption_at_1_per_μm_eV": 1.8, "onset_above_band_gap_eV": 0.32, "onset_of_direct_absorption_at_10_per_μm_eV": 2.58, "direct_absorption_at_589_nm_per_μm": 4.9, "efficiency_of_an_ideal_solar_cell_0.5_μm_thick_by_direct_absorption_percent": 21.5}, "ground_state": {"method": "r²SCAN+rVV10", "program": "dft", "energy_above_hull_meV_per_atom": 88, "magnetic_order": "antiferromagnetic"}, "notes_on_the_results": {"notes": ["Spin–orbit coupling takes much of r²SCAN+rVV10's gap, so this spectrum, which lacks it, may be far from the real one.", "Every transition is moved up by 1.02 eV, which makes the least direct gap 1.66 eV, as in HSE06. The band gap in HSE06 is 1.48 eV, and without phonons nothing is absorbed between the two.", "The transition across r²SCAN+rVV10's least direct gap is forbidden or nearly so: its Kane energy 2|p|²/m is under 0.01 eV. The first transition at that point whose mean Kane energy is 1 eV or more lies 2.13 eV higher.", "Some polarisation reaches 1 per μm at 1.77 eV, and at 1.98 eV all of them do, a spread of 0.21 eV. The first polarisation lies at 45° from c and the last at 39° from a, 78° apart.", "Up to 9 eV, the mean ε₂, smoothed by 0.1 eV, has a peak of 12 at 5.9 eV.", "Light of 589 nm lies above the direct gap, so the index there is the real part of a complex one, which we haven't tested and which can change fast with the wavelength. The mean index rises by 0.1432 from 656 to 486 nm, for an Abbe number of 15.2, which doesn't count, since the crystal absorbs at or near those wavelengths.", "Sunlight (AM1.5G) offers 29.7 mA/cm² above the band gap of 1.48 eV, of which a film 500 nm thick on a mirror, with no reflection at its front, absorbs 19.9 by direct transitions. With only the radiative loss of a perfect absorber with that gap, a film's efficiency would be 21.5%. That is as uncertain as the absorption near the edge.", "The shift exceeds the gap that it corrects, so the strength of the absorption near the edge is uncertain. Where that absorption is strong, the index is uncertain too, even at long wavelengths. In a magnet one shift for all transitions is crude, and those within an ion's own shell, which colour many such crystals, are missing. Its magnetic order, with its orbitals, has less symmetry than the given structure, and so adds to any difference between polarisations. Domains, or warmth, would average that part out. With Tl and Pu, spin–orbit coupling could lower the edge by anything from almost nothing to about 1.2 eV, and no value from this spectrum is corrected for that. If p, d or f levels of Tl and Pu form a band edge, spin–orbit coupling mixes them, which can brighten a weak or forbidden transition, though not one that parity forbids, and can shrink the spread between polarisations. r²SCAN+rVV10 misplaces the f levels of Pu, so the transitions from or to them are unreliable.", "The remaining notes are on the crystal's structure and ground state.", "The crystal's strongest bonds, judged by their lengths, formed layers before its relaxation, and now form a three-dimensional network.", "The ground state's moments on plutonium are the spins alone, without the orbital moments that spin–orbit coupling brings. The real moments on plutonium, and their order, may be quite different, or they may vanish.", "In its magnetic order, a distortion strains the crystal by up to 0.2% and shifts atoms by up to 0.02 Å, which is averaged out in the structure that is given."]}, "run_times": {"this_property": ["HSE06 single point with band energies, 2 runs (48 atoms, 4 k-points, bands at 8 k-points, spin-polarised): 2.7 to 3.1 h each on 32 vCPUs.", "PBEsol+U single point, 2 runs (48 atoms, 4 k-points, spin-polarised): 2.4 to 24 min each on 16 vCPUs (Intel Xeon).", "PBEsol+U search for the lowest filling of the orbitals (48 atoms, 4 k-points, spin-polarised, light settings): 6.1 min on 16 vCPUs (AMD EPYC).", "r²SCAN+rVV10 single point with independent-particle optics, with its SCF unconverged, 4 runs (48 atoms, 36 k-points, spin-polarised): from 41 min to 83 min (both of those: 321 empty bands) on 16 vCPUs (Intel Xeon), summing to 4.3 h.", "r²SCAN+rVV10 single point with independent-particle optics, 2 runs (48 atoms, 36 k-points, spin-polarised): 47 min (1 k-point for the optics, 168 empty bands) and 3.1 h (321 empty bands, k·p interpolation between the k-points) on 32 vCPUs (Intel Xeon).", "Together these used 386 vCPU-hours."]}}